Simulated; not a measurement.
{"formula": "La2Y3Mg2", "space_group": "Cmmm", "property": "a calculation that gave no result", "of": {"calculation": "magnetocrystalline anisotropy", "settings": {"functional": "r2SCAN", "self-consistent": false}}, "method": {"name": "magnetocrystalline anisotropy, for the crystal as relaxed in r²SCAN", "program": "dft"}, "notes": ["The remaining notes are on the crystal's structure and ground state.", "r²SCAN can give a metal moments that are too large, or that the real one lacks, and can choose the wrong order."], "structure": {"cell": {"a": 3.846, "b": 30.233, "c": 3.81}, "sites": [["La", "4i", 0, 0.2069, 0], ["Y", "2c", 0.5, 0, 0.5], ["Y", "4i", 0, 0.0767, 0], ["Mg", "4j", 0, 0.3633, 0.5]], "relaxed_in": "r²SCAN", "starting_structure": "a calculated one from the Alexandria database"}, "ground_state": {"method": "r²SCAN", "program": "dft", "energy_above_hull_meV_per_atom": 64, "magnetic_order": "antiferromagnetic"}, "notes_on_the_results": {"notes": ["The anisotropy is not settled, since the spins' response to spin–orbit coupling could not be solved."]}, "run_times": {"this_calculation": ["r²SCAN single point with force-theorem magnetic anisotropy, stopped by an error (7 atoms, 196 k-points, spin-polarised): 88 s on 16 vCPUs (AMD EPYC)."]}}